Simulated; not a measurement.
{"formula": "GaAs", "space_group": "P6_3mc", "property": "point defect", "of": {"defect": "As vacancy"}, "method": {"name": "r²SCAN supercell at one k-point, searched from several starting structures in PBEsol, corrected for its size, and set against HSE06's band edges", "program": "VASP 6.6.1, with our DFT code for the band edges and the permittivity, and pydefect 0.10.1 for the correction", "known_error": "Seven anion vacancies' levels were 0.6 eV from measured ones on average; formation energies were 0.5 eV off for Schottky and Frenkel pairs, nearly all in halides, and a like calculation of neutral oxygen vacancies was 0.8 eV off."}, "notes": ["Charges from +3 to −3 were calculated, in a supercell of 48 atoms whose images lie 10.4 Å apart. There, at one mean-value k-point, away from Γ, VASP relaxed 21 defect structures with PBEsol, and then, with r²SCAN, the best at each charge that the defect held. A relaxation stops, often at its first step in the second functional, once it is predicted to gain under 4 meV more in the first or 8 meV in the second, and that gain is counted. One that runs out of steps may have up to 50 meV left. The size correction (after Kumagai and Oba) uses a static permittivity of 12.7 to 13.4 by axis."], "caution": "Some of these results are doubtful; see the notes after them.", "values": {"host_band_gap_eV": 1.34, "stable_charges": [1, -1, -3], "further_charges_may_be_stable": true, "transition_levels": [{"charges": "+1/-1", "above_valence_band_eV": 0.59, "below_conduction_band_eV": 0.75}, {"charges": "-1/-3", "above_valence_band_eV": 0.79, "below_conduction_band_eV": 0.55}], "formation_energy_with_fermi_level_at_valence_band_top_eV": {"+3": 2.59, "+2": 2.52, "+1": 2.2, "0": 2.85, "-1": 3.38, "-2": 4.32, "-3": 4.97}, "formation_energy_with_fermi_level_in_mid_gap_eV": 2.71, "growth_for_these_energies": {"favours_the_defect": "most", "chemical_potentials_from_elements_at_0_K_eV": {"As": -0.89}, "in_equilibrium_with": ["elemental Ga"]}, "opposite_growth": {"chemical_potentials_from_elements_at_0_K_eV": {"As": 0.0}, "in_equilibrium_with": ["elemental As"], "adds_to_formation_energy_eV": 0.89}, "capture_of_a_carrier": {"charge_before": -2, "captures": "electron", "zero_phonon_line_eV": 0.69, "relaxation_energy_eV": 0.36, "mean_phonon_energy_meV": 16, "huang_rhys_factor": 21.7, "classical_barrier_to_nonradiative_capture_eV": 0.08, "emission_peak_if_radiative_eV": 0.33, "emission_width_at_300_K_eV": 0.32}}, "structure": {"cell": {"a": 3.994, "c": 6.587}, "sites": [["Ga", "2b", "1/3", "2/3", 0], ["As", "2b", "1/3", "2/3", 0.3739]], "relaxed_in": "r²SCAN", "starting_structure": "a calculated one from the Open Quantum Materials Database"}, "ground_state": {"method": "r²SCAN", "program": "our DFT code", "energy_above_hull_meV_per_atom": 11, "magnetic_order": "none"}, "notes_on_the_results": {"notes": ["Aligned by the mean electrostatic potential, HSE06's valence-band top lies 0.15 eV below r²SCAN's, and its conduction-band bottom 0.25 eV above r²SCAN's, whose gap is 0.94 eV with the supercell's settings. Unless it is said below, a deep level stays put while those edges move, so its depth changes by that edge's shift.", "The level (+1/−1) takes more than one electron at once, but there the charge 0 lies 0.05 eV higher, so near that a negative U isn't shown. The level (−1/−3) takes more than one electron at once (negative U), and there the charge −2 lies 0.14 eV higher.", "At a charge of +1, its 4 nearest Ga (at first 2.45 Å away) move by up to 0.4 Å outwards and 0.5 Å inwards. At a charge of −1, its 4 nearest Ga (at first 2.45 Å away) move about 0.45 Å inwards. At a charge of −3, one Ga atom nearby moves 2.4 Å, into the empty site, and then has 3 Ga at 2.43 Å.", "At a charge of +3 it or the atoms near it can rearrange, but the best such structure that was found misses being stable by 0.38 eV where it comes nearest: its 4 nearest Ga (at first 2.45 Å away) move about 0.5 Å outwards.", "At a charge of −2 the defect can capture an electron from the conduction-band bottom, which frees 0.69 eV. The atoms then move, by 4.8 amu^½ Å in mass-weighted distance, and give 0.36 eV to phonons, so the emission peaks at 0.33 eV. Of that relaxation, 0.05 eV is the correction for the cell's size, mostly for the ions' polarisation beyond it. The motion and its forces are only those within the cell. By the forces that set off that motion, the phonons' mean energy is 16 meV, and so the Huang–Rhys factor is 22. That makes the band 0.18 eV wide at half its height in the cold, and 0.32 eV at 300 K. The two states' parabolas cross 0.08 eV up, which is the classical barrier to capture without light. Any error in HSE06's gap passes into these energies. This capture is at the level (−2/−3), 0.65 eV above the valence-band top and 0.69 eV below the conduction-band bottom. That isn't among the levels above, since the state at a charge of −2 misses being stable by 0.14 eV where it comes nearest. In that state, with one unpaired electron and 56% of the atoms' spin on three Ga and three As, one Ga atom nearby moves 1.8 Å towards the site, and then has 3 Ga at 2.51 to 2.59 Å. Stiff modes rule the phonons' mean energy, so the Huang–Rhys factor is a lower bound. In our tests in GaN, this method's emission peaks were 0.15 to 0.9 eV too low.", "The size correction reaches 1.6 eV, so the energy at a charge of −3 is less sure. At a charge of −3 it has in effect become Ga on As's site beside a vacancy of Ga. No barrier to that change was calculated, so a plain vacancy may persist, with other levels. Only the nearest neighbours are listed, so longer bonds may be left out.", "The remaining notes are on the crystal's structure and ground state.", "The crystal lies 11 meV per atom above another structure of this formula, a measured one (COD 9008845) in space group F-43m.", "At its size, the gap in r²SCAN is typically 20 to 40% too narrow, by our tests, and can be under half the real one."]}, "run_times": {"this_property": ["Our DFT code, r²SCAN single point (4 atoms, 144 k-points): 5 s on 4 vCPUs (AMD EPYC).", "Our DFT code, HSE06 single point with band energies (4 atoms, 196 k-points, bands at 1 k-point): 20 s on 16 vCPUs (AMD EPYC).", "Our DFT code, r²SCAN single point with band energies (4 atoms, 320 k-points, bands at 4 k-points): 7 s on 4 vCPUs (AMD EPYC).", "Our DFT code, r²SCAN DFPT Γ-point phonons, permittivity and Born charges with their ground state (4 atoms, 320 k-points, 1,152-point k-mesh for the density and further k-points of its own for the field's response): 88 s on 4 vCPUs (AMD EPYC).", "pydefect, finite-size charge corrections, 26 runs: 2 to 3 s each on 4 vCPUs, summing to 66 s.", "Its runs, timed or not, include those on the perfect crystal, and any on an element, but not those behind its hull of competing phases."]}}